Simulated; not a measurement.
{"compound": "Sc(C8H13O3)3", "formula": "C24H39O9Sc", "g_per_mol": 516.5, "ligands_with_charges_guessed_from_their_bond_lengths": {"C8H13O3": "CC([O-])=CC(=O)OC(C)(C)C, bound by 2 O in the start"}, "crystal": "This packing is hypothetical. The start is the measured structure of Fe(C8H13O3)3 (at 173 K, Urs et al., 2000, doi:10.1107/S010827010001249X; COD 2011456), with its Fe replaced by Sc. A real crystal of the compound, if there is one, may pack or join in another way, which would probably make it less volatile. As it's used here, it's in P2_1/c and is made of molecules, with 4 C24H39O9Sc in a primitive cell.", "method": "Plane-wave PAW DFT in VASP 6.6.1, at 520 eV, without spin–orbit coupling. rev-vdW-DF2 relaxed the crystal, with its cell and in its starting symmetry unless a mode at Γ proved clearly unstable, and the free molecule. r²SCAN-D4, r²SCAN+rVV10 and, in all but the dearest crystals, PBE0-D4 are single points on those structures. The compound is taken to stay this crystal and to evaporate whole: melting, other crystal forms, the loss of a ligand and decomposition weren't calculated, so a value doesn't show that it can be sublimed. Each molecule is in a cube that keeps it over 9 Å from its images, with a dipole correction. The crystal's k-mesh is 2×1×1 for its energies, in a primitive cell of 9.6×16.1×17.8 Å, and repeats over at least 10.5 Å for its relaxation. PBE0's exact exchange is cut off at 7 Å in both phases. No larger or smaller molecule was tried in the vapour. Its vibrations weren't calculated, so it has no vapour pressure, and the crystal's stability is untested.", "known_errors": ["In a check against measurements, rev-vdW-DF2 met our marks for enthalpies and temperatures, but missed our mark for changes between like compounds. They're mostly halides, carbonyls, cyclopentadienyls and β-diketonates, with no amide or alkoxide. Some vibrations, single points and gases' shapes were redone after its first scores.", "On 69 measured crystals the enthalpy's mean error was 13% in rev-vdW-DF2, 13% in r²SCAN-D4, 19% in r²SCAN+rVV10 and 11% in PBE0-D4, with biases of +8%, +3%, +17% and +3%. Part of that is the measurements', as two of one compound differ by 13% on average, in the 39 that have several. In rev-vdW-DF2 the change between 92 like pairs was off by 14 kJ/mol (81% of its mean size), with the right sign in 40 of the 53 changes of 10 kJ/mol or more.", "On 29, the kelvins at which a measured pressure is reached were off by 8%, 12%, 8% and 12%, in that order of methods, and the pressures by a mean 1.0, 1.6, 1.0 and 1.7 powers of ten. For the 16 metal-organics, hypothetical packings included, log10 of the calculated pressure over the measured one averaged +1.2, +1.9, +0.1 and +2.4, and 9 M(acac)3's entropies of sublimation were 12 to 20% too high, which r²SCAN+rVV10's high enthalpies offset.", "Hypothetical packings were off by 24% in 25 enthalpies and 15% in 6 temperatures, in rev-vdW-DF2. The worst temperature, ZrBr4's, was off by -44%.", "A second DFT program, our DFT code, repeated 44 early crystals' static energies on the same structures. It differed by a mean 1.5% in r²SCAN+rVV10, but was always lower in rev-vdW-DF2: by 4 to 7% for compounds with carbon, and by up to 18% for halides.", "In small crystals, 680 eV (six tested) or finer grids (five) moved the static energies by 0.6% at most. Another 3 Å on the least vacuum and the mesh's least repeat (eleven) moved them by up to 0.3%, or 2% in SbI3. A larger cell for the vibrations moved six crystals' entropies by up to 1.6%, and their lowest optical modes by up to 7%, but in 39 whose first cell had forces of over 0.04 eV/Å it moved the entropy by up to 6%, and in 17 of those a low mode by 10 to 58%. ", "For a random 30 early molecules of over 35 atoms, a longer search of the gas's shapes, from another seed, gained at most 0.6 kJ/mol (0.3% of the static energy). "], "spin": {"net_unpaired_electrons": "0", "about": "No other spin of the crystal's own molecule was calculated."}, "sublimation": [{"change": "Sc(C8H13O3)3, crystal → Sc(C8H13O3)3, gas", "static_energy_kJ_per_mol": {"rev-vdW-DF2": 161.3, "r²SCAN-D4": 143.0, "r²SCAN+rVV10": 166.8, "PBE0-D4": 136.7, "range": "30.1 kJ/mol, 20% of their mean size"}, "enthalpy_at_298_K_kJ_per_mol_guessed_as_2RT_less": {"rev-vdW-DF2": 156.3, "r²SCAN-D4": 138.0, "r²SCAN+rVV10": 161.8, "PBE0-D4": 131.7, "range": "30.1 kJ/mol, 20% of their mean size"}}], "parts_of_the_first_static_energy_kJ_per_mol": {"parting_the_rigid_molecules_in_rev-vdW-DF2": 170.8, "their_relaxing_in_the_gas_in_rev-vdW-DF2": -9.5, "the_D4_term_of_r²SCAN-D4": 103.8, "the_D4_term_of_PBE0-D4": 168.1}, "in_rev-vdW-DF2": {"mean_bonds_Å": {"relaxed_crystal": {"Sc–O": 2.098}, "gas": {"Sc–O": 2.101}}, "crystal": {"density_g_per_cm3": 1.279, "short_contacts_between_molecules_Å": {"C···H": 2.56, "H···H": 2.07, "O···H": 2.51}, "space_group": "P2_1/c", "hall_symbol": "-P 2ybc", "cell_Å_and_degrees": [9.554, 16.088, 18.398, 90.0, 108.508, 90.0], "fractional_sites": "Sc 0.9241 0.2649 0.1342; O 0.2149 0.3250 0.0015; O 0.1549 0.0308 0.1991; O 0.1620 0.4086 0.3366; O 0.0939 0.2815 0.0827; O 0.0487 0.1586 0.1847; O 0.0637 0.3406 0.2236; O 0.8293 0.3621 0.0638; O 0.8181 0.1789 0.0512; O 0.8065 0.2583 0.2108; C 0.0975 0.3269 0.0272; C 0.0578 0.0871 0.1575; C 0.0628 0.3556 0.2911; C 0.9847 0.3833 0.9867; C 0.9697 0.0583 0.0842; C 0.9623 0.3204 0.3254; C 0.8581 0.3975 0.0066; C 0.8537 0.1042 0.0363; C 0.8410 0.2735 0.2840; C 0.7419 0.4568 0.9603; C 0.7565 0.0671 0.9625; C 0.7379 0.2374 0.3229; C 0.4145 0.2916 0.1222; C 0.3015 0.1796 0.0243; C 0.4497 0.2951 0.9929; C 0.1666 0.0690 0.3316; C 0.3571 0.1228 0.2725; C 0.3431 0.9712 0.3013; C 0.3669 0.4993 0.3801; C 0.2390 0.4897 0.2397; C 0.3882 0.3670 0.3116; C 0.3457 0.2709 0.0374; C 0.2553 0.0512 0.2774; C 0.2894 0.4405 0.3146; H 0.0009 0.4174 0.9388; H 0.9860 0.9946 0.0688; H 0.9803 0.3328 0.3859; H 0.6405 0.4213 0.9316; H 0.7769 0.4902 0.9170; H 0.7145 0.5021 0.9985; H 0.6407 0.0806 0.9570; H 0.7725 0.9997 0.9594; H 0.7792 0.0964 0.9132; H 0.6248 0.2597 0.2938; H 0.7704 0.2525 0.3843; H 0.7359 0.1692 0.3163; H 0.4231 0.3595 0.1303; H 0.5271 0.2657 0.1431; H 0.3490 0.2662 0.1563; H 0.2243 0.1618 0.0550; H 0.4020 0.1412 0.0459; H 0.2506 0.1663 0.9629; H 0.3944 0.2870 0.9309; H 0.5497 0.2561 0.0106; H 0.4845 0.3605 0.0041; H 0.0997 0.1256 0.3158; H 0.2436 0.0777 0.3899; H 0.0954 0.0154 0.3327; H 0.4085 0.1102 0.2277; H 0.4459 0.1287 0.3277; H 0.2974 0.1820 0.2597; H 0.4223 0.9788 0.3593; H 0.4050 0.9566 0.2615; H 0.2704 0.9186 0.3024; H 0.3919 0.4678 0.4359; H 0.2980 0.5541 0.3799; H 0.4712 0.5205 0.3728; H 0.1892 0.4495 0.1900; H 0.1590 0.5379 0.2426; H 0.3360 0.5212 0.2322; H 0.4200 0.3329 0.3663; H 0.4899 0.3897 0.3023; H 0.3325 0.3244 0.2647"}, "gas": {"Sc(C8H13O3)3": {"search": "The learned potential OrbMol-v2 relaxed 40 shaken starts, with any groups turned, and no other isomer tried. DFT relaxed the shape that it has in the crystal's start, and the potential's lowest. They ended within 0.3 kJ/mol.", "ligand_atoms_at_bonding_distance": "Sc has 6 O", "dipole_D": 3.47, "structure_Å": "Sc 0.236 1.308 -0.344; O 0.090 -1.830 -3.378; O -3.457 0.139 1.674; O 2.912 -0.829 2.367; O -0.055 -0.393 -1.621; O -1.390 0.482 0.789; O 1.456 -0.025 0.816; O 1.642 1.749 -1.775; O -1.288 2.454 -1.106; O 0.882 2.638 1.082; C 0.478 -0.711 -2.725; C -2.619 0.782 0.829; C 2.186 0.178 1.830; C 1.498 0.017 -3.393; C -3.255 1.778 0.041; C 2.337 1.417 2.507; C 2.023 1.199 -2.886; C -2.561 2.554 -0.879; C 1.680 2.573 2.101; C 3.107 1.931 -3.631; C -3.283 3.594 -1.694; C 1.871 3.860 2.857; C -0.381 -3.364 -1.514; C -2.260 -2.051 -2.617; C -1.026 -3.823 -3.897; C -4.265 -1.347 3.294; C -1.909 -0.506 3.502; C -2.534 -2.142 1.656; C 3.825 -2.953 2.740; C 3.299 -2.266 0.383; C 1.423 -2.758 2.031; C -0.918 -2.758 -2.809; C -2.994 -0.979 2.533; C 2.838 -2.214 1.840; H 1.869 -0.381 -4.335; H -4.324 1.923 0.177; H 2.994 1.443 3.374; H 2.759 2.949 -3.866; H 3.397 1.421 -4.558; H 3.988 2.036 -2.979; H -2.832 4.580 -1.503; H -4.356 3.633 -1.469; H -3.140 3.379 -2.765; H 0.892 4.222 3.209; H 2.267 4.626 2.172; H 2.548 3.749 3.713; H 0.603 -3.828 -1.689; H -1.072 -4.146 -1.161; H -0.281 -2.604 -0.731; H -2.225 -1.321 -1.800; H -3.031 -2.804 -2.387; H -2.553 -1.536 -3.544; H -1.376 -3.377 -4.840; H -1.740 -4.601 -3.590; H -0.048 -4.293 -4.075; H -4.616 -0.495 3.894; H -4.066 -2.194 3.967; H -5.064 -1.634 2.594; H -1.732 -1.293 4.252; H -2.243 0.400 4.031; H -0.966 -0.289 2.986; H -2.313 -3.014 2.292; H -1.632 -1.881 1.091; H -3.331 -2.424 0.950; H 3.524 -2.868 3.794; H 4.836 -2.534 2.630; H 3.854 -4.018 2.466; H 2.577 -1.791 -0.292; H 4.273 -1.764 0.276; H 3.424 -3.319 0.086; H 1.118 -2.666 3.085; H 1.402 -3.825 1.757; H 0.703 -2.220 1.403"}}}, "run_times": ["r²SCAN single point on a molecule, to choose its spin, in VASP (73 atoms): 66 s on 32 vCPUs (AMD EPYC).", "rev-vdW-DF2 relaxation of a crystal and its cell in VASP, 2 runs (292 atoms): 2,991 to 10,828 s each on 32 vCPUs (AMD EPYC).", "single points on a crystal, up to r²SCAN+rVV10, in VASP (292 atoms): 1,433 s on 32 vCPUs (AMD EPYC).", "single points on a crystal, up to PBE0, in VASP (292 atoms): 3,890 s on 32 vCPUs (AMD EPYC).", "rev-vdW-DF2 single point on a molecule in its crystal's shape, in VASP (73 atoms): 250 s on 32 vCPUs (AMD EPYC).", "a search of a molecule's shapes, with the learned potential OrbMol-v2 (73 atoms): 291 s on 8 vCPUs (Intel Xeon).", "rev-vdW-DF2 relaxation of a molecule in VASP, 2 runs (73 atoms): 1,080 to 2,487 s each on 32 vCPUs (AMD EPYC, Intel Xeon).", "single points on a molecule, up to r²SCAN+rVV10, in VASP (73 atoms): 450 s on 32 vCPUs (Intel Xeon).", "single points on a molecule, up to PBE0, in VASP (73 atoms): 1,562 s on 32 vCPUs (AMD EPYC)."]}